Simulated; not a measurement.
{"formula": "Cu2CdGeS4", "space_group": "Pmn2_1", "property": "point defect", "of": {"defect": "N on S's site", "site": ["S", "2a", 0, 0.7047, 0.3523]}, "method": {"name": "HSE06 supercell at one k-point, with the atoms held where r²SCAN left them after a search in PBEsol, and corrected for its size", "program": "VASP 6.6.1, with our DFT code for the band gap and the permittivities, and pydefect 0.10.1 for the correction", "known_error": "Only two deep acceptors' levels were checked, which were 0.06 and 0.13 eV deeper than measured; it binds localised holes less deeply than our study in r²SCAN, by up to 2 eV in the widest gaps."}, "notes": ["Only the nearest neighbours are listed, so longer bonds may be left out.", "The remaining notes are on the crystal's structure and ground state.", "r²SCAN puts Cu's and Ag's filled d levels too high, so such a compound's gap is typically 0.6 to 1.1 eV too narrow, and can close."], "structure": {"cell": {"a": 7.698, "b": 6.536, "c": 6.293}, "sites": [["Cu", "4b", 0.2494, 0.172, 0], ["Cd", "2a", 0, 0.3423, 0.498], ["Ge", "2a", 0, 0.6776, 0.9958], ["S", "2a", 0, 0.3451, 0.9027], ["S", "2a", 0, 0.7047, 0.3523], ["S", "4b", 0.2304, 0.8449, 0.863]], "relaxed_in": "r²SCAN", "starting_structure": "a measured one from the Crystallography Open Database"}, "values": {"host_band_gap_eV": 1.67, "stable_charges": [0, -1], "further_charges_may_be_stable": true, "transition_levels": [{"charges": "0/-1", "above_valence_band_eV": 0.55, "below_conduction_band_eV": 1.13}]}, "ground_state": {"method": "r²SCAN", "program": "our DFT code", "energy_above_hull_meV_per_atom": 0, "magnetic_order": "none"}, "notes_on_the_results": {"notes": ["Charges from +1 to −1 were calculated, in a supercell of 64 atoms whose images lie 11.9 Å apart. There, at one mean-value k-point, away from Γ, VASP relaxed eight defect structures with PBEsol, and then, with r²SCAN, the best at each charge that the defect held. A relaxation stops, often at its first step in the second functional, once it is predicted to gain under 4 meV more in the first or 8 meV in the second, and that gain is counted. One that runs out of steps may have up to 50 meV left. The size correction (after Kumagai and Oba) uses a static permittivity of 9.8 to 10.7 by axis. Of three sites it is on the one that is lowest at a charge of −1, by 0.01 and 0.03 eV in PBEsol. Its other charges were started only there, and on another site its levels may differ.", "VASP then ran HSE06 on three of the defect's structures and on the perfect cell, with the atoms held. Those are the states that were stable in r²SCAN or might become so, and the hybrid hasn't tested any other charge. The valence-band top is the perfect cell's highest level, moved by r²SCAN's step from its k-point to the true top, and the gap of 1.7 eV is HSE06's by our DFT code.", "As the Fermi level rises through the gap, the defect's charge goes from 0 to −1. (0/−1) lies 0.55 eV above the valence-band top and 1.13 eV below the conduction-band bottom. No positive state was found to be stable in the gap (but no starting structure put a second hole into the first one's distortion).", "Counting from the valence-band top, the study from r²SCAN's energies, in the same gap, has (0/−1) at 0.49 eV. That study's energy at a charge of 0 isn't plain r²SCAN's, whose self-interaction tends to spread a carrier. The trapped hole's energy is taken from its orbital, as calculated in the same structure without that carrier.", "At a charge of −1, it has 1 Ge at 1.82 Å, 2 Cu at 1.98 Å and 1 Cd at 2.20 Å, where S had 1 Ge at 2.25 Å, 2 Cu at 2.29 Å and 1 Cd at 2.54 Å. At a charge of 0, with one unpaired electron and 76% of the atoms' spin on two Cu and one N, it has 1 Ge at 1.84 Å, 2 Cu at 1.94 Å and 1 Cd at 2.24 Å, where S had 1 Ge at 2.25 Å, 2 Cu at 2.29 Å and 1 Cd at 2.54 Å.", "With self-interaction taken out, the study in r²SCAN traps a hole 0.49 eV from the valence-band top, at a charge of 0. Methods can differ by half an eV or more on such a carrier, even on one structure."]}, "run_times": {"this_property": ["Our DFT code, r²SCAN single point (16 atoms, 36 k-points): 9 s on 4 vCPUs (AMD EPYC).", "Our DFT code, HSE06 single point (16 atoms, 54 k-points): 75 s on 16 vCPUs (AMD EPYC).", "Our DFT code, r²SCAN single point with band energies (16 atoms, 64 k-points, bands at 4 k-points): 14 s on 4 vCPUs (AMD EPYC).", "Our DFT code, r²SCAN DFPT Γ-point phonons, permittivity and Born charges with their ground state (16 atoms, 72 k-points, 504-point k-mesh for the density and further k-points of its own for the field's response): 3.0 min on 16 vCPUs (AMD EPYC).", "pydefect, finite-size charge corrections, 12 runs: 1 to 3 s each on 4 vCPUs, summing to 25 s.", "Its runs, timed or not, include those on the perfect crystal, and the semilocal search for the defect's structures."]}}